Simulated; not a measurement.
{"formula": "La2PtAuGe4", "space_group": "Amm2", "property": "Mössbauer parameters", "of": {"nucleus": "197Au"}, "method": {"name": "r²SCAN", "program": "dft", "known_error": "Those of linear gold(I) were 11 to 38% too small, and those of square-planar gold(III) up to 1.9 mm/s off, most of all where the measured one is near zero."}, "notes": ["Spin–orbit coupling is left out, which can move the gradients at and beside Pt and Au. In our tests it moved some heavy elements' by next to nothing, and Bi's in Bi₂Se₃ by over half.", "The line was fitted to shifts from −1.47 to +2.45 mm/s, so one outside that range may be further off."], "values": {"sites": {"Au": {"isomer_shift_mm_per_s": null, "quadrupole_splitting_mm_per_s": -0.76, "Vzz_1e21_V_per_m2": -6.98, "asymmetry": 0.38, "Vzz_axis": "along c (towards a neighbouring Ge)"}}}, "structure": {"cell": {"a": 4.464, "b": 4.458, "c": 17.469}, "sites": [["La", "2a", 0, 0, 0], ["La", "2b", 0.5, 0, 0.2138], ["Pt", "2a", 0, 0, 0.7888], ["Au", "2b", 0.5, 0, 0.4353], ["Ge", "2a", 0, 0, 0.3555], ["Ge", "2a", 0, 0, 0.647], ["Ge", "2b", 0.5, 0, 0.5784], ["Ge", "2b", 0.5, 0, 0.8558]], "relaxed_in": "r²SCAN", "starting_structure": "a calculated one from the Open Quantum Materials Database"}, "ground_state": {"method": "r²SCAN", "program": "dft", "energy_above_hull_meV_per_atom": 11, "magnetic_order": "none"}, "notes_on_the_results": {"notes": ["The parameters are for atoms at rest. Velocities are for the γ ray of 77.3 keV. The splitting has the sign of eQVzz, for the ground level's tabulated quadrupole moment Q of +547 mb (Stone, IAEA, INDC(NDS)-0833, 2021).", "At Au the isomer shift comes out as +3.84 mm/s.", "By Löwdin's projections in the DFT code, Au's d orbitals hold 9.51 electrons, and dxy + dx²−y² − (dxz + dyz)/2 − dz² is +0.02, with z along the axis of Vzz. These counts move charge from anions to cations, so they compare only between sites with like neighbours, and to about 0.03 electron. A positive imbalance makes Vzz more positive, but uneven p orbitals, which aren't counted, often outweigh it.", "The isomer shift is against a source in Pt, from the density at the nucleus by a straight line that is fitted to the measured shifts of 12 sites. It misses those by nearly a fifth of their range, so the shift isn't given as a value."]}, "run_times": {"this_property": ["r²SCAN single point with electric field gradients (8 atoms, 2,400 k-points): 10 min on 4 vCPUs (Intel Xeon).", "r²SCAN single point with electric field gradients on a coarser k-mesh as a check (8 atoms, 1,050 k-points): 4.0 min on 4 vCPUs (Intel Xeon).", "r²SCAN single point (8 atoms, 540 k-points): 56 s on 4 vCPUs (AMD EPYC).", "Together these used 61 vCPU-minutes."]}}